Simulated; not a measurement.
{"material": "amorphous Hf₆₃Al₃₇ oxynitride with 13% N", "family": "amorphous high-κ oxides", "design": {"base": "Al", "second": "Hf", "second_percent": 63, "third": null, "third_percent": 0, "fourth": null, "fourth_percent": 0, "nitrogen": 13}, "nominal_atomic_percent": {"Al": 13.68, "Hf": 23.3, "N": 8.19, "O": 54.83}, "method": "One cell of this glass, which learned potentials quenched from the melt and DFT then relaxed. One cell's values scatter about the glass's. Springs kept the hot anions from pairing. So fast a quench leaves more disorder than a real glass has, and the composition may really crystallise or unmix. VASP then calculated the cells in r²SCAN+rVV10 at one k-point, without spin. A cell counts as relaxed if no force is over 0.15 eV/Å. A learned potential proposes how the ions follow a strain or a field, and directions in which it slides are pinned. That can leave one cell's modulus a fifth too high. The moduli are Voigt's averages, an upper bound. Neighbours are counted within 1.32 times the cation's usual distance to its three nearest anions, and their means are over the cations. The mean bond length averages each kind of bond's median. The formation energy is from the elements' crystals and molecules, whose runs had their own cutoff and k-meshes, with no correction. The electrons' responses are plain r²SCAN's. The spectrum is of independent electrons on a finer mesh, with the empty bands raised by HSE06's shift. Tauc's line is fitted where α is 30,000 to 200,000 per cm, and no gap is given where it ends well below the cells' lowest transitions. The index is at 633 nm, from ε∞ in a finite field, with that spectrum's dispersion.", "check_against_measurements": {"summary": "Against measurements on dense films and bulk glasses of oxides and oxynitrides, this method's mean error, and its root-mean-square error in a change, were: density 1% low and 5% (45 cases); Young's modulus 18% low and 21% (29 cases); index 1% high and 3% (34 cases); dielectric constant κ 3% low and 37% (76 cases); Tauc gap 13% low and 23% (31 cases, and 1 with no value). Over amorphous materials of all sorts, they were 1% high and 2% for 50 bond lengths, and 1% high and 13% for 53 coordination numbers. No formation energy or thermal conductivity was compared.", "properties": {"density": {"bar": "met", "least_change_taken_as_resolved": "12%"}, "Young's modulus": {"bar": "missed, with an error in a change of 21% (23% among films), against a bar of 11% and 64% for predicting no change", "least_change_taken_as_resolved": "26%"}, "refractive index": {"bar": "missed, with an error in a change of 4.1% among films, against a bar of 3.5% and 19% for predicting no change", "least_change_taken_as_resolved": "7%"}, "dielectric constant κ": {"bar": "missed, with an error in a change of 37% (45% among films), against a bar of 15% and 90% for predicting no change", "least_change_taken_as_resolved": "57%"}, "Tauc gap": {"bar": "missed, with an error in a change of 23%, against a bar of 9% and 39% for predicting no change", "least_change_taken_as_resolved": "26%"}, "mean bond length": {"bar": "missed, with an error in a change of 2.7% among films, against a bar of 2% and 22% for predicting no change", "least_change_taken_as_resolved": "4%"}, "mean coordination number": {"bar": "missed, with an error in a change of 13% (15% among films), against a bar of 10% and 69% for predicting no change", "least_change_taken_as_resolved": "17%"}}}, "atoms_in_the_cell": {"Al": 14, "Hf": 23, "N": 8, "O": 55}, "density_g_per_cm3": 7.779, "youngs_modulus_gpa": 173.693, "mean_coordination": 5.73, "mean_bond_length_angstrom": 2.04, "formation_energy_ev_per_atom": -3.279, "static_dielectric_constant": 17.943, "refractive_index": 2.055, "tauc_gap_ev": 4.832, "bulk_modulus_gpa": 154.276, "shear_modulus_gpa": 66.176, "electronic_dielectric_constant": 4.094, "hse06_gap_between_levels_at_gamma_ev": 5.022, "failures": [], "structure_from_the_learned_potential": {"cubic_cell_side_angstrom": 10.538, "positions_angstrom": {"Al": [[3.378, 5.01, 1.92], [6.293, 6.756, 0.256], [6.482, 4.702, 7.986], [5.442, 6.36, 3.456], [4.625, 4.286, 10.014], [5.698, 1.718, 4.85], [1.467, 7.634, 2.898], [4.282, 9.134, 9.316], [6.29, 3.923, 2.522], [10.117, 10.006, 2.275], [9.812, 8.386, 4.792], [4.65, 2.524, 7.984], [9.752, 1.18, 8.421], [3.915, 10.263, 7.009]], "Hf": [[1.856, 6.601, 10.143], [8.65, 6.824, 2.688], [6.396, 9.508, 4.166], [8.71, 2.168, 1.148], [4.667, 1.568, 1.345], [1.23, 1.995, 2.479], [6.834, 1.305, 9.111], [1.601, 2.761, 6.766], [2.95, 10.333, 4.257], [0.864, 4.654, 4.211], [8.291, 9.394, 7.418], [7.104, 9.65, 0.934], [4.275, 4.643, 5.846], [1.585, 3.183, 9.974], [4.108, 8.324, 1.494], [0.984, 10.045, 6.586], [9.546, 8.252, 9.958], [8.203, 5.164, 5.479], [10.008, 5.598, 8.116], [1.917, 6.776, 6.241], [9.237, 1.461, 4.867], [1.842, 10.485, 10.257], [5.522, 7.482, 6.324]], "N": [[2.855, 4.789, 10.471], [6.262, 5.561, 6.254], [5.203, 7.864, 4.381], [2.212, 4.505, 5.892], [6.75, 1.082, 0.739], [10.287, 8.27, 2.977], [9.565, 1.167, 2.841], [5.14, 6.581, 1.678]], "O": [[9.343, 9.91, 5.605], [4.898, 8.809, 7.726], [8.753, 1.964, 9.673], [5.322, 9.92, 2.328], [2.032, 4.019, 2.671], [10.184, 9.849, 8.305], [1.395, 6.532, 8.152], [1.109, 0.08, 1.64], [1.662, 6.565, 4.242], [6.558, 2.94, 8.073], [0.613, 2.645, 4.481], [8.408, 3.271, 5.037], [10.512, 1.467, 6.761], [8.149, 0.844, 7.524], [8.248, 4.885, 7.624], [2.703, 9.925, 8.441], [5.675, 2.4, 3.212], [0.152, 2.928, 0.958], [0.988, 10.464, 4.523], [9.804, 5.327, 3.182], [3.804, 6.521, 6.612], [5.709, 8.473, 10.476], [2.352, 6.68, 1.701], [8.938, 7.514, 8.169], [2.739, 8.854, 2.927], [0.469, 3.807, 8.318], [7.236, 0.84, 4.713], [6.986, 5.422, 3.442], [0.752, 1.319, 9.358], [3.875, 10.238, 0.236], [5.064, 0.752, 7.993], [3.44, 7.792, 10.105], [4.812, 0.129, 5.16], [4.311, 5.045, 3.8], [0.944, 8.597, 10.415], [2.778, 9.006, 5.993], [4.594, 4.366, 8.072], [2.591, 0.934, 6.268], [7.665, 8.827, 2.785], [9.167, 9.801, 0.78], [4.946, 2.475, 9.927], [7.721, 3.743, 1.558], [0.395, 8.132, 6.114], [4.846, 2.713, 6.026], [2.822, 2.589, 8.309], [4.823, 3.9, 1.405], [6.1, 5.426, 9.682], [7.991, 7.261, 0.671], [8.529, 7.151, 4.727], [7.611, 9.643, 9.351], [2.606, 1.896, 0.649], [10.315, 6.27, 10.122], [3.187, 1.337, 3.023], [6.958, 8.908, 6.07], [10.248, 5.462, 6.044]]}}, "structure_relaxed_by_dft": {"cubic_cell_side_angstrom": 10.533, "positions_angstrom": {"Al": [[3.373, 5.0, 1.9], [6.295, 6.754, 0.243], [6.478, 4.704, 7.969], [5.43, 6.358, 3.446], [4.626, 4.284, 9.999], [5.703, 1.716, 4.861], [1.473, 7.631, 2.903], [4.282, 9.132, 9.312], [6.287, 3.924, 2.522], [10.113, 9.999, 2.275], [9.804, 8.375, 4.792], [4.649, 2.523, 7.982], [9.751, 1.167, 8.425], [3.917, 10.259, 6.997]], "Hf": [[1.846, 6.608, 10.145], [8.631, 6.82, 2.684], [6.393, 9.506, 4.155], [8.7, 2.165, 1.156], [4.667, 1.579, 1.352], [1.221, 1.984, 2.495], [6.836, 1.318, 9.106], [1.591, 2.759, 6.77], [2.943, 10.329, 4.265], [0.875, 4.648, 4.202], [8.272, 9.382, 7.409], [7.096, 9.638, 0.93], [4.276, 4.638, 5.838], [1.58, 3.181, 9.976], [4.095, 8.319, 1.494], [0.99, 10.036, 6.597], [9.546, 8.269, 9.95], [8.221, 5.167, 5.465], [9.996, 5.597, 8.122], [1.906, 6.749, 6.242], [9.234, 1.452, 4.881], [1.859, 10.492, 10.261], [5.513, 7.475, 6.314]], "N": [[2.857, 4.789, 10.472], [6.262, 5.558, 6.235], [5.187, 7.864, 4.367], [2.207, 4.506, 5.896], [6.747, 1.086, 0.74], [10.285, 8.257, 2.974], [9.547, 1.161, 2.846], [5.136, 6.569, 1.661]], "O": [[9.336, 9.898, 5.606], [4.891, 8.799, 7.722], [8.759, 1.956, 9.672], [5.331, 9.907, 2.321], [2.034, 4.01, 2.667], [10.176, 9.839, 8.308], [1.397, 6.523, 8.159], [1.102, 0.087, 1.634], [1.673, 6.553, 4.234], [6.567, 2.942, 8.05], [0.6, 2.65, 4.49], [8.4, 3.267, 5.035], [10.505, 1.461, 6.767], [8.154, 0.839, 7.52], [8.242, 4.893, 7.609], [2.697, 9.92, 8.435], [5.681, 2.407, 3.229], [0.153, 2.913, 0.968], [0.982, 10.49, 4.524], [9.772, 5.323, 3.23], [3.8, 6.507, 6.594], [5.7, 8.461, 10.46], [2.358, 6.678, 1.703], [8.94, 7.516, 8.154], [2.729, 8.863, 2.919], [0.463, 3.802, 8.322], [7.235, 0.833, 4.718], [6.981, 5.429, 3.433], [0.757, 1.317, 9.346], [3.889, 10.234, 0.238], [5.062, 0.746, 7.987], [3.422, 7.801, 10.096], [4.809, 0.135, 5.156], [4.314, 5.032, 3.792], [0.946, 8.602, 10.426], [2.786, 9.008, 5.986], [4.598, 4.365, 8.064], [2.592, 0.936, 6.269], [7.674, 8.817, 2.785], [9.162, 9.8, 0.783], [4.956, 2.473, 9.913], [7.714, 3.75, 1.552], [0.408, 8.134, 6.1], [4.836, 2.705, 6.035], [2.825, 2.597, 8.308], [4.821, 3.876, 1.402], [6.107, 5.419, 9.669], [7.981, 7.269, 0.672], [8.516, 7.154, 4.73], [7.612, 9.631, 9.351], [2.611, 1.886, 0.635], [10.302, 6.276, 10.121], [3.187, 1.333, 3.01], [6.936, 8.912, 6.06], [10.261, 5.473, 6.052]]}}, "run_times": ["melt and quench on the learned potential PET-MAD-S 1.6 (with VASP's single points, to correct its pressure), 6 runs (100 to 103 atoms): 4,735 to 9,367 s each on 4 vCPUs (AMD EPYC).", "r²SCAN+rVV10 relaxation in VASP, 6 runs (100 to 103 atoms): 244 to 1,607 s each on 16 vCPUs (AMD EPYC, Intel Xeon).", "r²SCAN response to a field in VASP, 4 runs (100 atoms): 618 to 1,682 s each on 16 vCPUs (AMD EPYC, Intel Xeon).", "r²SCAN+rVV10 force constants in VASP, 4 runs (100 atoms): 414 to 714 s each on 16 vCPUs (AMD EPYC, Intel Xeon).", "r²SCAN+rVV10 elastic constants in VASP, 6 runs (100 to 103 atoms): 809 to 2,426 s each on 16 vCPUs (AMD EPYC, Intel Xeon).", "HSE06 levels in VASP, 4 runs (100 atoms): 218 to 279 s each on 16 vCPUs (AMD EPYC, Intel Xeon).", "r²SCAN optical spectrum in VASP, 4 runs (100 atoms): 541 to 818 s each on 16 vCPUs (AMD EPYC, Intel Xeon)."]}